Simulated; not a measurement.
{"title": "On BaF₂(111), one Ba atom takes 2 Me₂amd in exchange for the surface's halide", "sort": "ligand exchange", "process": "A model of a step in thermal atomic layer etching. Materials and reagents are varied systematically, so this pair needn't be a known or workable etch.", "surface": "BaF₂(111). The reacting atom is one of the top Ba atoms, chosen for its low coordination. It starts with 7 F as neighbours, of which no F is terminal.", "notation": "Each energy is that of its equation's right side less the left, so it's negative where energy is released. What isn't in square brackets is a gas. Me₂amd is N,N'-dimethylacetamidinate.", "series": [{"series": "On fluorides and fluorinated surfaces, a metal atom takes 2 Me₂amd in exchange for the surface's halide", "what_changes": "the surface", "here": "BaF₂(111)"}, {"series": "On the (111) face of a fluorite difluoride, a metal atom takes 2 Me₂amd in exchange for the surface's halide", "what_changes": "the compound", "here": "BaF₂"}, {"series": "On BaF₂(111), one Ba atom takes 2 of an anionic ligand in exchange for the surface's halide", "what_changes": "the ligand", "here": "Me₂amd"}, {"series": "On BaF₂(111), one Ba atom takes one Me₂amd after another", "what_changes": "their number", "here": 2}, {"series": "On fluorides and fluorinated surfaces, a metal atom takes as many Me₂amd as its valence", "what_changes": "the surface", "here": "BaF₂(111)"}], "method": {"slab": "The slab was cut from the crystal, at r²SCAN+rVV10's lattice, as a stoichiometric and nonpolar one whose ending the learned potential PET-MAD chose. Both its sides were relaxed in r²SCAN+rVV10 before its lowest atoms were held. For this record DFT relaxed all but the 18 held atoms of the slab's 81 (Ba₂₇F₅₄), in a periodic cell of 13.07 by 13.07 Å at 60° (1.48 nm²) that is 27.5 Å high.", "dft": "Plane-wave PAW DFT in our DFT code, with a cutoff of 570 eV (around which the plane waves fade out), the Γ point alone, Gaussian smearing of 0.02 eV and a dipole correction. Each gas is one molecule in a box, at the same cutoff. Structures were converged on r²SCAN+rVV10's own forces, to 0.03 eV/Å unless a doubt says otherwise, by our optimiser, in which a learned potential only chooses the next point. Each energy is then a single point with a search for lower electronic states, magnetic ones included. The values in HSE06-D3(BJ), rev-vdW-DF2, RPBE and ωB97M-V are such single points on r²SCAN+rVV10's structures, and not those methods' own minima or saddles. RPBE has no dispersion term, so can put a state that dispersion binds, as it does a large adsorbed molecule, far too high.", "search": "Each changed surface was searched with the potential PET-MAD-S 1.6, learned from r²SCAN without spin, with D3(BJ) added, in 144 to 480 relaxations from random starts, short hot dynamics, ligands placed anew and hops of anions. Only forms in which every ligand is whole and bonded to the reacting atom, and no other metal atom has moved by over 1.6 Å, were counted. Those counts include a deeper search, from new starts and with more moves of anions, for the surface with 2 Me₂amd on its Ba atom and 2 F fewer and the surface without its Ba atom and 2 F. The vacancy was also searched without the limit on moves, which gained 0.1 eV at most. Molecules' shapes and spins were searched with the learned potential OrbMol-v2. DFT relaxed the lowest one or few of each, and its own lowest is given. A lower form may exist.", "crystal": "The bulk crystal is BaF₂ in the space group Fm-3m, relaxed in r²SCAN+rVV10, with a 6×6×6 mesh of k-points."}, "known_errors": ["This sort missed our check against the temperatures at which chlorosilanes and TiCl₄ begin to etch fluoride powders, which tests only an order. Over 17 cases, the energy of an atom's whole removal from one flat face in r²SCAN+rVV10 put 28 of 38 like pairs (74%) in the measured order, where the mark was 75% and chance gives 50%. Those cases rest on seven slabs, and no other ligand or sort of surface was tested.", "A search with twice the effort and another seed led DFT to a form of one of the changed surfaces over 0.1 eV lower in 11 of 46 repeated cases (by up to 1.33 eV). Those repeats were made without any deeper search. On halides, slabs with 1.5 to 2.1 times the atoms changed 12 cases' energies by 0.076 eV on average (2.1% of their mean size), and by at most 0.22. VASP, on the same structures and where it found the same total moments, changed 26 cases' energies by 0.035 eV on average (1.3% of their mean size), and by at most 0.18. A finer k-mesh changed 24 cases' energies by 0.007 eV on average (0.2% of their mean size), and by at most 0.08.", "With two or more ligands on the atom, one search alone can miss a far lower form. ", "Molecules and crystals passed our check of the changes between like cases, against measured or tabulated enthalpies, which include the vibrations that these energies lack. r²SCAN+rVV10's mean errors, with their shares of the enthalpies' mean size, were 0.17 eV (5%) for 19 sublimations of halides, 0.10 eV (9%) for 13 gaseous dimers and adducts, 0.31 eV (33%) for 9 gas reactions that each exchange two to four F for Cl (half of it from InF₃ alone) and 0.33 eV (35%) for 4 reactions that form gaseous acetylacetonates. In the first two groups its values mostly lie above the enthalpies. On r²SCAN+rVV10's structures the four shares were 4, 8, 50 and 52% in HSE06-D3(BJ); 11, 10, 39 and 46% in rev-vdW-DF2; 43, 42, 41 and 53% in RPBE; 4, 5, 35 and 24% in ωB97M-V.", "Energies are electronic ones, extrapolated to no smearing, with no zero-point, thermal or entropy terms and no spin–orbit coupling. They hold for this slab and coverage, and the slab's size wasn't varied for this case.", "These are differences between minima. No barrier was calculated, nor any decomposition of the ligands, and each gas is the one written molecule, though some would condense or form larger ones."], "values": [{"quantity": "energy to take up the last ligand from its acid", "definition": "[the surface with 1 Me₂amd on its Ba atom and 1 F fewer] + H(Me₂amd) → [the surface with 2 Me₂amd on its Ba atom and 2 F fewer] + HF", "eV": {"r²SCAN+rVV10": 1.17, "HSE06-D3(BJ)": 1.03, "rev-vdW-DF2": 1.21, "RPBE": 2.05, "ωB97M-V": 1.13}, "agreement": "The 4 methods with dispersion agree on the sign, and span 0.18 eV, or 15% of r²SCAN+rVV10's value. RPBE, without dispersion, has the same sign as r²SCAN+rVV10."}, {"quantity": "energy for the atom to leave with its ligands", "definition": "[the surface with 2 Me₂amd on its Ba atom and 2 F fewer] → [the surface without its Ba atom and 2 F] + Ba(Me₂amd)₂", "eV": {"r²SCAN+rVV10": 4.91, "HSE06-D3(BJ)": 4.97, "rev-vdW-DF2": 4.36, "RPBE": 1.88, "ωB97M-V": 5.09}, "agreement": "The 4 methods with dispersion agree on the sign, and span 0.73 eV, or 15% of r²SCAN+rVV10's value. RPBE, without dispersion, has the same sign as r²SCAN+rVV10."}, {"quantity": "energy for the atom to leave as its plain halide", "definition": "[the starting surface] → [the surface without its Ba atom and 2 F] + BaF₂", "eV": {"r²SCAN+rVV10": 5.99, "HSE06-D3(BJ)": 5.87, "rev-vdW-DF2": 5.5, "RPBE": 4.29, "ωB97M-V": 6.19}, "agreement": "The 4 methods with dispersion agree on the sign, and span 0.69 eV, or 12% of r²SCAN+rVV10's value. RPBE, without dispersion, has the same sign as r²SCAN+rVV10."}, {"quantity": "energy of the whole removal from this site", "definition": "[the starting surface] + 2 H(Me₂amd) → [the surface without its Ba atom and 2 F] + Ba(Me₂amd)₂ + 2 HF", "eV": {"r²SCAN+rVV10": 7.39, "HSE06-D3(BJ)": 7.14, "rev-vdW-DF2": 6.94, "RPBE": 5.96, "ωB97M-V": 7.52}, "agreement": "The 4 methods with dispersion agree on the sign, and span 0.58 eV, or 8% of r²SCAN+rVV10's value. RPBE, without dispersion, has the same sign as r²SCAN+rVV10."}, {"quantity": "energy of the whole removal from the bulk crystal", "definition": "[one Ba atom's share of the bulk crystal] + 2 H(Me₂amd) → Ba(Me₂amd)₂ + 2 HF", "eV": {"r²SCAN+rVV10": 5.45, "HSE06-D3(BJ)": 5.29, "rev-vdW-DF2": 5.12, "RPBE": 4.44, "ωB97M-V": 5.47}, "agreement": "The 4 methods with dispersion agree on the sign, and span 0.35 eV, or 6% of r²SCAN+rVV10's value. RPBE, without dispersion, has the same sign as r²SCAN+rVV10."}], "states": {"about": "All of these are r²SCAN+rVV10's, unless a key names another method. An atom's number is its place in the cell, and a bonded neighbour is any atom within about 1.3 times the sum of the covalent radii. A slab's gap and edges are those of the whole thin slab at its k-points, surface states and underside included, so they aren't the material's own. Where a molecule has no bound empty level, its LUMO is a state of its box. The dipole is the whole cell's, and is positive where its positive end is on top. Numbers differ from state to state. Positions are those of the reacting atom, its ligands and their bonded neighbours, or of the atoms around a vacancy, with the vacuum along +z.", "each": [{"state": "the starting surface", "formula": "Ba₂₇F₅₄", "bonded_neighbours_Å": {"Ba26": "F46 2.64, F64 2.64, F66 2.64, F72 2.64, F37 2.67, F51 2.67, F59 2.68"}, "bonds_that_tie_it_to_the_surface_Å": {"Ba26": [2.64, 2.64, 2.64, 2.64, 2.67, 2.67, 2.68]}, "bader_charges_e": {"Ba26": 1.72}, "gap_eV": {"r²SCAN+rVV10": 6.94, "HSE06-D3(BJ)": 7.97}, "band_edges_from_the_vacuum_eV": {"r²SCAN+rVV10": {"highest_filled": -7.68, "lowest_empty": -0.74}, "HSE06-D3(BJ)": {"highest_filled": -8.71, "lowest_empty": -0.74}}, "dipole_e_Å": 0.0, "positions_Å": "Ba26 4.36 7.55 13.90; F37 2.18 8.80 12.99; F46 4.36 7.55 11.26; F51 6.54 8.80 12.99; F59 4.36 5.03 12.99; F64 4.36 10.06 14.69; F66 2.18 6.29 14.70; F72 6.53 6.29 14.69"}, {"state": "the surface with 1 Me₂amd on its Ba atom and 1 F fewer", "formula": "Ba₂₇C₄H₉N₂F₅₃", "other_starts_relaxed_by_dft_lie_higher_by_eV": [0.0, 0.0, 0.0], "bonded_neighbours_Å": {"Ba26": "F64 2.65, F66 2.65, F37 2.68, F51 2.69, F59 2.69, F46 2.70, N85 3.00, N81 3.00, C83 3.15"}, "bonds_that_tie_it_to_the_surface_Å": {"Ba26": [2.65, 2.65, 2.68, 2.69, 2.69, 2.7]}, "ligands'_bonds_to_metal_atoms_Å": ["Me₂amd: N81–Ba20 2.95, N81–Ba26 3.00, C83–Ba26 3.15, N85–Ba19 2.93, N85–Ba26 3.00"], "rise_from_its_starting_place_Å": 0.09, "bader_charges_e": {"Ba26": 1.69, "N81": -1.28, "N85": -1.28, "sum over the ligands": -0.82}, "gap_eV": {"r²SCAN+rVV10": 3.73, "HSE06-D3(BJ)": 4.24}, "dipole_e_Å": 0.06}, {"state": "the surface with 2 Me₂amd on its Ba atom and 2 F fewer", "formula": "Ba₂₇C₈H₁₈N₄F₅₂", "other_starts_relaxed_by_dft_lie_higher_by_eV": [0.01, 0.04, 0.04], "bonded_neighbours_Å": {"Ba26": "F65 2.61, F59 2.66, F37 2.69, F51 2.69, F46 2.75, N80 2.91, N95 2.95, N99 2.99, C97 3.14"}, "bonds_that_tie_it_to_the_surface_Å": {"Ba26": [2.61, 2.66, 2.69, 2.69, 2.75]}, "ligands'_bonds_to_metal_atoms_Å": ["Me₂amd: N80–Ba24 3.04, N80–Ba26 2.91, C82–Ba24 3.19, N84–Ba24 2.96, N84–Ba27 2.97", "Me₂amd: N95–Ba19 2.97, N95–Ba26 2.95, C97–Ba26 3.14, N99–Ba20 2.94, N99–Ba26 2.99"], "rise_from_its_starting_place_Å": 0.13, "bader_charges_e": {"Ba26": 1.67, "N80": -1.28, "N84": -1.28, "N95": -1.28, "N99": -1.28, "sum over the ligands": -1.63}, "gap_eV": {"r²SCAN+rVV10": 3.69, "HSE06-D3(BJ)": 4.16}, "band_edges_from_the_vacuum_eV": {"r²SCAN+rVV10": {"highest_filled": -4.37, "lowest_empty": -0.67}, "HSE06-D3(BJ)": {"highest_filled": -4.87, "lowest_empty": -0.71}}, "dipole_e_Å": 0.1, "positions_Å": "Ba19 6.51 3.70 13.95; Ba20 8.74 7.61 13.93; Ba24 2.20 11.28 14.00; Ba26 4.34 7.47 14.03; Ba27 6.57 11.38 13.89; F37 2.25 8.81 12.99; F46 4.37 7.53 11.28; F51 6.45 8.84 13.07; F59 4.44 5.04 12.96; F65 2.13 6.19 14.54; N80 3.17 9.23 16.02; C81 2.27 8.38 16.77; C82 3.70 10.28 16.65; C83 3.43 10.56 18.11; N84 4.43 11.15 15.94; C85 4.92 12.31 16.67; H86 2.01 7.51 16.16; H87 1.33 8.88 17.05; H88 2.70 7.97 17.70; H89 4.37 10.71 18.65; H90 2.88 9.77 18.60; H91 2.86 11.49 18.23; H92 4.12 12.93 17.09; H93 5.59 12.06 17.50; H94 5.49 12.96 16.00; N95 5.34 5.52 15.99; C96 4.43 4.65 16.73; C97 5.84 6.57 16.63; C98 5.49 6.88 18.07; N99 6.62 7.41 15.96; C100 7.09 8.58 16.70; H101 4.21 3.77 16.13; H102 3.47 5.13 16.98; H103 4.85 4.28 17.68; H104 5.08 7.89 18.15; H105 6.39 6.87 18.69; H106 4.78 6.19 18.50; H107 6.27 9.25 17.00; H108 7.65 8.33 17.60; H109 7.75 9.18 16.07"}, {"state": "H(Me₂amd)", "formula": "C₄H₁₀N₂", "other_starts_relaxed_by_dft_lie_higher_by_eV": [0.05], "bonded_neighbours_Å": {"H1": "N2 1.00"}, "bader_charges_e": {"H1": 0.39, "N6": -1.24}}, {"state": "HF", "formula": "HF", "bonded_neighbours_Å": {"H1": "F2 0.92"}, "bader_charges_e": {"H1": 0.72, "F2": -0.72}}, {"state": "the surface without its Ba atom and 2 F", "formula": "Ba₂₆F₅₂", "other_starts_relaxed_by_dft_lie_higher_by_eV": [0.3, 0.53], "bonded_neighbours_Å": {"F36": "Ba22 2.51, Ba24 2.61, Ba5 2.62", "F50": "Ba20 2.52, Ba26 2.61, Ba12 2.62", "F58": "Ba25 2.57, Ba19 2.57, Ba16 2.67", "F45": "Ba16 2.54, Ba5 2.54, Ba12 2.54", "F62": "Ba24 2.49, Ba26 2.49", "Ba22": "F36 2.51, F52 2.56, F28 2.57, F65 2.59, F43 2.64, F67 2.64", "Ba20": "F50 2.52, F52 2.55, F51 2.57, F64 2.59, F69 2.64, F67 2.64", "Ba25": "F56 2.52, F61 2.56, F58 2.57, F63 2.59, F66 2.63, F43 2.64"}, "gap_eV": {"r²SCAN+rVV10": 5.94, "HSE06-D3(BJ)": 6.9}, "dipole_e_Å": 0.22, "positions_Å": "Ba20 8.79 7.68 13.81; Ba22 13.00 7.68 13.81; Ba25 15.29 3.61 13.82; F36 15.06 8.87 12.99; F45 17.43 7.53 10.93; F50 6.73 8.87 12.99; F58 17.43 4.80 13.03; F62 17.43 10.73 15.13"}, {"state": "Ba(Me₂amd)₂", "formula": "BaC₈H₁₈N₄", "bonded_neighbours_Å": {"Ba1": "N6 2.60, N17 2.60, N21 2.69, N2 2.69, C19 3.07, C4 3.07"}, "bader_charges_e": {"Ba1": 1.61, "N2": -1.3, "N6": -1.31, "N17": -1.31, "N21": -1.3}, "homo_lumo_gap_eV": {"r²SCAN+rVV10": 3.41, "HSE06-D3(BJ)": 3.7}, "positions_Å": "Ba1 9.12 8.84 10.65; N2 7.86 9.42 12.95; C3 6.72 10.01 13.60; C4 8.88 9.00 13.71; C5 8.82 9.16 15.21; N6 9.93 8.47 13.09; C7 11.08 8.04 13.86; H8 6.17 9.31 14.26; H9 6.96 10.89 14.22; H10 6.00 10.34 12.84; H11 8.82 10.22 15.48; H12 9.65 8.68 15.72; H13 7.89 8.75 15.60; H14 11.85 7.67 13.17; H15 11.54 8.84 14.45; H16 10.86 7.21 14.55; N17 10.44 10.53 9.18; C18 10.83 11.92 9.11; C19 10.97 9.64 8.33; C20 11.96 10.05 7.26; N21 10.62 8.36 8.47; C22 11.19 7.39 7.56; H23 10.33 12.46 9.91; H24 11.91 12.08 9.24; H25 10.54 12.41 8.17; H26 11.66 9.63 6.29; H27 12.95 9.64 7.48; H28 12.05 11.13 7.16; H29 12.29 7.36 7.58; H30 10.84 6.40 7.85; H31 10.89 7.54 6.51"}, {"state": "BaF₂", "formula": "BaF₂", "bonded_neighbours_Å": {"Ba1": "F3 2.21, F2 2.21"}, "bader_charges_e": {"Ba1": 1.63, "F3": -0.81}}]}, "run_times": ["r²SCAN+rVV10 relaxation in our DFT code, with the learned potential PET-MAD choosing the steps, 15 runs (78 to 109 atoms): 27 to 205 s each on 16 vCPUs (AMD EPYC, Intel Xeon).", "r²SCAN+rVV10 single point in our DFT code, with a search for lower electronic states, 15 runs (78 to 109 atoms): 38 to 260 s each on 16 vCPUs (AMD EPYC, Intel Xeon, Intel Xeon 6975P-C).", "search for low forms with the learned potential PET-MAD and D3(BJ), 7 runs (78 to 109 atoms): 835 to 3,160 s each on 16 vCPUs (AMD EPYC, Intel Xeon).", "search for low forms with the learned potential PET-MAD and D3(BJ) (81 atoms): 1,353 s on 32 vCPUs (AMD EPYC).", "rev-vdW-DF2 single point in our DFT code, with a search for lower electronic states, 5 runs (78 to 109 atoms): 28 to 164 s each on 16 vCPUs (AMD EPYC, Intel Xeon).", "RPBE single point in our DFT code, with a search for lower electronic states, 5 runs (78 to 109 atoms): 19 to 133 s each on 16 vCPUs (AMD EPYC, Intel Xeon).", "HSE06-D3(BJ) single point in our DFT code, with a search for lower electronic states, 2 runs (78 to 81 atoms): 11 to 14 s each on one H200.", "ωB97M-V single point in our DFT code, with a search for lower electronic states, 3 runs (78 to 81 atoms): 24 to 29 s each on one H200.", "HSE06-D3(BJ) single point in our DFT code, with a search for lower electronic states, 3 runs (78 to 109 atoms): 15 to 20 s each on one H100.", "ωB97M-V single point in our DFT code, with a search for lower electronic states, 2 runs (95 to 109 atoms): 36 to 41 s each on one H100.", "search for a molecule's low forms with the learned potential OrbMol-v2, 4 runs (2 to 31 atoms): 9 to 116 s each on 8 vCPUs (AMD EPYC, Intel Xeon).", "r²SCAN+rVV10 relaxation of a molecule in our DFT code, with the learned potential OrbMol-v2 choosing the steps, 5 runs (2 to 31 atoms): 12 to 92 s each on 16 vCPUs (AMD EPYC, Intel Xeon).", "r²SCAN+rVV10 single point of a molecule in our DFT code, with a search for lower electronic states, 4 runs (2 to 16 atoms): 32 to 47 s each on 8 vCPUs (AMD EPYC).", "rev-vdW-DF2 single point of a molecule in our DFT code, with a search for lower electronic states, 3 runs (2 to 16 atoms): 18 to 47 s each on 8 vCPUs (AMD EPYC).", "RPBE single point of a molecule in our DFT code, with a search for lower electronic states, 3 runs (2 to 16 atoms): 9 to 29 s each on 8 vCPUs (AMD EPYC).", "HSE06-D3(BJ) single point of a molecule in our DFT code, with a search for lower electronic states (16 atoms): 27 s on 16 vCPUs (AMD EPYC).", "ωB97M-V single point of a molecule in our DFT code, with a search for lower electronic states (16 atoms): 129 s on 16 vCPUs (AMD EPYC).", "HSE06-D3(BJ) single point of a molecule in our DFT code, with a search for lower electronic states, 2 runs (2 to 3 atoms): 19 to 23 s each on 8 vCPUs (AMD EPYC).", "ωB97M-V single point of a molecule in our DFT code, with a search for lower electronic states, 2 runs (2 to 3 atoms): 58 to 66 s each on 8 vCPUs (AMD EPYC).", "r²SCAN+rVV10 single point of a molecule in our DFT code, with a search for lower electronic states (31 atoms): 117 s on 16 vCPUs (Intel Xeon Platinum 8488C).", "rev-vdW-DF2 single point of a molecule in our DFT code, with a search for lower electronic states (31 atoms): 67 s on 16 vCPUs (AMD EPYC).", "RPBE single point of a molecule in our DFT code, with a search for lower electronic states (31 atoms): 39 s on 16 vCPUs (Intel Xeon).", "HSE06-D3(BJ) single point of a molecule in our DFT code, with a search for lower electronic states (31 atoms): 19 s on one H100.", "ωB97M-V single point of a molecule in our DFT code, with a search for lower electronic states (31 atoms): 34 s on one H100.", "r²SCAN+rVV10 single point of the bulk crystal in our DFT code, with a search for lower electronic states (3 atoms): 4 s on 16 vCPUs (AMD EPYC).", "rev-vdW-DF2 single point of the bulk crystal in our DFT code, with a search for lower electronic states (3 atoms): 3 s on 16 vCPUs (AMD EPYC).", "RPBE single point of the bulk crystal in our DFT code, with a search for lower electronic states (3 atoms): 4 s on 16 vCPUs (AMD EPYC).", "HSE06-D3(BJ) single point of the bulk crystal in our DFT code, with a search for lower electronic states (3 atoms): 32 s on 16 vCPUs (AMD EPYC).", "ωB97M-V single point of the bulk crystal in our DFT code, with a search for lower electronic states (3 atoms): 19 s on one H200."]}